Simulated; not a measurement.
{"formula": "La4Y3", "space_group": "Immm", "property": "relaxed structure and formation energy", "method": {"name": "r²SCAN", "program": "dft", "known_error": "On alloys and other crystals with few anions or none in our tests, it missed measured formation enthalpies by 0.05 eV per atom and volumes by 1.5% on average. Its competing phases and elements may have used any of our builds. Put on one zero, their energies agreed within 0.13 meV per atom in nine of ten, but about one magnetic run in fifty ended in another state."}, "notes": ["A learned potential took the relaxation's first steps, and DFT finished it. No distortion of lower symmetry was looked for, except any that an order of spins or orbitals brings, so the crystal may be unstable against one.", "The hull is built from a list of measured and predicted phases of these elements, in the same method. Most of those were relaxed by a learned potential and then loosely by DFT, which in a few left the potential's cell as it was.", "In our tests the cohesive energies of 22 transition metals missed by 0.4 eV per atom on average, and a compound carries its elements' errors in proportion.", "The states at the Fermi level are averaged over about 0.1 eV.", "A label such as La1 counts that element's sites, in the structure's order.", "The formation energy is relative to double hcp La and hcp Y (ferromagnetic in r²SCAN, unlike the real metal; the moments lower that metal by about 40 meV per Y atom).", "Our list of phases has no other structure of this formula, so none was compared.", "r²SCAN can give a metal moments that are too large, or that the real one lacks, and can choose the wrong order."], "caution": "Some of these results are doubtful; see the notes after them.", "values": {"formation_energy_eV_per_atom": 0.032, "energy_above_hull_meV_per_atom": 32, "cohesive_energy_eV_per_atom": 3.98, "band_gap_eV": 0.0, "states_at_fermi_level_per_eV_per_atom": 1.12, "unenhanced_sommerfeld_coefficient_mJ_per_K2_per_mol_of_atoms": 2.65, "density_g_per_cm3": 5.34, "volume_Å3_per_atom": 36.54, "magnetic_order": "antiferromagnetic", "kind_of_order_is_decided_in_this_method": true, "net_moment_μB_per_formula_unit": 0.0, "dimensions_of_bonding": 3, "is_polar": false, "nearest_neighbours_Å": {"La–La": 3.69, "Y–Y": 3.7}, "neighbours": {"La1": "7 La (1 at 3.69, 2 at 3.73 and 4 at 3.74 Å) and 5 Y at 3.72 Å [cuboctahedron]", "La2": "4 La (1 at 3.69, 1 at 3.71 and 2 at 3.73 Å) and 8 Y at 3.73 Å [cuboctahedron]", "Y1": "4 Y (2 at 3.70 and 2 at 3.73 Å) and 8 La at 3.73 Å [cuboctahedron]", "Y2": "3 Y (1 at 3.70 and 2 at 3.73 Å) and 9 La (5 at 3.72 and 4 at 3.73 Å) [cuboctahedron]"}, "lowest_mixture_of_other_formulas": [{"formula": "La", "share_of_atoms": 0.571}, {"formula": "Y", "share_of_atoms": 0.429}], "energy_above_that_mixture_meV_per_atom": 32}, "structure": {"cell": {"a": 3.726, "b": 5.295, "c": 25.927}, "sites": [["La", "4i", 0, 0, 0.2863], ["La", "4i", 0, 0, 0.4284], ["Y", "2a", 0, 0, 0], ["Y", "4i", 0, 0, 0.1428]], "relaxed_in": "r²SCAN", "before_relaxation": {"source": "a calculated one from the Alexandria database", "space_group": "Immm", "cell": {"a": 3.687, "b": 5.15, "c": 25.754}, "sites": [["La", "4i", 0, 0, 0.2866], ["La", "4i", 0, 0, 0.4292], ["Y", "2a", 0, 0, 0], ["Y", "4i", 0, 0, 0.1426]]}}, "notes_on_the_results": {"notes": ["The relaxed crystal is itself among the listed phases, one from Alexandria.", "In its magnetic order, a distortion strains the crystal by up to 0.9% and shifts atoms by up to 0.03 Å, which is averaged out in the structure that is given."]}, "run_times": {"relaxation_and_ground_state": ["The learned potential PET-MAD, first guess at the structure, which DFT may not use (7 atoms): 10 s on 4 vCPUs (AMD EPYC).", "r²SCAN single point, 25 runs (7 atoms): from 11 s (144 k-points, light settings) to 71 s (144 k-points, spin-polarised, light settings) on 4 vCPUs (AMD EPYC), summing to 17 min.", "r²SCAN single point, 8 runs (14 atoms, light settings): from 10 s (120 k-points) to 54 s (120 k-points, spin-polarised) on 16 vCPUs (AMD EPYC), summing to 3.8 min.", "r²SCAN relaxation, 6 runs: from 22 s (7 atoms, 160 k-points, 7 steps) to 83 s (14 atoms, 96 k-points, spin-polarised, 8 steps) on 16 vCPUs (AMD EPYC), summing to 4.9 min.", "r²SCAN single point with band energies (14 atoms, 196 k-points, bands at 130 k-points, spin-polarised): 90 s on 16 vCPUs (AMD EPYC).", "Together these used 3.9 vCPU-hours."]}}